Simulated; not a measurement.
{"property": "adsorption energy", "adsorbate": "InCl3", "adsorbate_name": "indium trichloride", "adsorbate_formula": "Cl3In", "surface": "bare wurtzite ZnO(10-10)", "series": ["Adsorption of compounds of In on bare wurtzite ZnO(10-10), changing the ligands", "Adsorption of the compounds MCl3 on bare wurtzite ZnO(10-10), changing the central atom M", "Adsorption of InCl3 on bare oxides, changing the oxide"], "definition": "The energy of the slab with one adsorbate, less those of the relaxed clean slab and the free adsorbate, so that a negative one means binding. It has no zero-point, thermal or spin–orbit term.", "method": "Plane-wave PAW DFT, with a dipole correction and Gaussian smearing of 0.01 eV, extrapolated to none. r²SCAN+rVV10 relaxed the slabs at a cutoff of 570 eV with the Γ point. rev-vdW-DF2, RPBE-D3, HSE06-D3 and ωB97M-V are self-consistent single points on those structures, at 510 eV (570 for ωB97M-V). D3 is the dftd3 library's, with zero damping for RPBE and Becke–Johnson damping for HSE06. The free adsorbate is in a box, at Γ. The DFT code's cutoffs are the middle of a smooth edge, and its single points have its search for lower electronic states. The slab's runs have no spin, and that with the adsorbate was tested for a magnetic state.", "slab": "The slab was cut from the bulk crystal, with 4 bilayers, of which the lowest 2 are held. Its back is bare and relaxed. Its cell has 64 Zn and 64 O, and one adsorbate on one side, which is 0.75 per nm².", "search": "The learned potential PET-MAD with D3 and another learned potential proposed poses from 208 starts and 48 further moves. DFT took a few steps in 10 trials, and went on to relax 2. The search was for the whole molecule, and didn't look for its reactions, whose products may lie much lower. Starts were put in contact, so a barrier may lie between the gas and a structure here.", "known_errors": "Against 25 measured energies of small molecules on bare MgO, TiO₂ and ZnO, r²SCAN+rVV10 passed our check. It missed them by 0.12 eV on average (20% of their mean), always binding too strongly, and changes between like cases by 0.08 eV (23%). The other methods' errors in the energies were 9% in rev-vdW-DF2, 17% in RPBE-D3, 24% in HSE06-D3 and 19% in ωB97M-V. None of those adsorbates had Cl or In, so this case counts as unchecked. In 76 adsorptions of molecules on silicon and, less often, its oxide and nitride, mostly weak ones, the mean differences from our values corrected to CCSD(T) were 8% (0.05 eV) for r²SCAN+rVV10, 10% for rev-vdW-DF2, 12% for ωB97M-V, 15% for RPBE-D3 and 17% for HSE06-D3. In 70 random cases, two searches that were at least as thorough as this one differed by over 0.05 eV in five (by up to 1.2 eV, or about 50%), and in a sixth only one of them found a minimum with the molecule whole. So a lower structure is missed in a few per cent or more. In 25 cases, 1.3 to 2 times the area moved the energy by 0.02 eV on average (1%), and 0.19 at most. In 27 cases on nine crystalline faces, a slab half as thick again moved it by 0.01 eV on average (1%) and 0.08 at most, but on rutile TiO₂(110) the thickness moved it by up to 0.3 eV (12%).", "notes": ["The energies count from a single molecule, but its vapour can be largely dimers or larger clusters, from which it would bind less strongly."], "adsorption_energy_eV": {"r²SCAN+rVV10": -3.62, "rev-vdW-DF2": -3.03, "RPBE-D3": -3.07, "HSE06-D3": -3.6, "ωB97M-V": -3.6}, "agreement": "The 5 functionals agree on the sign. They span 0.59 eV, or 16% of r²SCAN+rVV10's value.", "log10_of_the_desorption_rate_per_s": {"about": "Only an estimate, which takes the binding energy for the barrier. Its prefactor of 1e16 per second is assumed, and could be off by two or three powers of ten. Each 0.1 eV of error in the energy is about another, and r²SCAN+rVV10 mostly binds too strongly, so the true rate is probably higher, and may lie outside the range. A reaction may come first.", "150 °C": {"r²SCAN+rVV10": -27, "range_over_the_functionals": [-27, -20]}, "300 °C": {"r²SCAN+rVV10": -16, "range_over_the_functionals": [-16, -11]}}, "in_r²SCAN+rVV10": {"geometry": {"about": "A bond here is a distance within 0.4 Å of the sum of two covalent radii, or 0.3 Å with H.", "binding": "Its In is bonded to 2 O of the surface; 3 of its Cl are each bonded to 1 Zn of the surface.", "bonds_to_the_surface": {"adsorbate In (which had bonds to 3 Cl) to surface O (which had bonds to 3 Zn)": {"ang": [2.15, 2.18], "bond_index_ICOBI": [0.47, 0.45]}, "adsorbate Cl (which had bonds to 1 In) to surface Zn (which had bonds to 3 O)": {"ang": [2.38, 2.39, 2.56], "bond_index_ICOBI": [0.2, 0.2, 0.15]}}, "height_of_its_lowest_In_over_the_outermost_O_ang": 1.45, "its_most_changed_bonds_free_and_adsorbed_ang": {"In–Cl": [[2.298, 2.48], [2.298, 2.476], [2.298, 2.46]]}, "angles_free_and_adsorbed_deg": {"at its bonded In": [[120.0, 120.0, 120.0], [88.3, 117.1, 127.5]]}, "largest_move_in_the_slab_but_for_H_ang": {"Zn": 0.52}, "shortest_distance_to_its_periodic_images_ang": 6.58}, "parts_of_the_energy_eV": {"straining_the_slab": 1.47, "straining_the_adsorbate": 1.18, "joining_the_two_in_those_shapes": -6.27}, "rVV10's_term_within_the_whole_eV": -0.51, "bader_charges_e": {"net_on_the_adsorbate's_atoms": 0.0, "at_its_closest_bonds_before_and_after": {"adsorbate In (which had bonds to 3 Cl)": [1.62, 1.79], "surface O (which had bonds to 3 Zn)": [-1.24, -1.28], "adsorbate Cl (which had bonds to 1 In)": [-0.54, -0.59], "surface Zn (which had bonds to 3 O)": [1.25, 1.26]}}, "dipole_of_the_free_adsorbate_debye": 0.0, "shift_of_the_vacuum_level_on_adsorption_eV": 0.18, "vibrations": {"about": "Harmonic and unscaled. The slab is fixed but for atoms bonded to the adsorbate (unless 6.5 or more times as heavy as their partner), so some modes are partly the slab's. The zero-point change is with all of it fixed. The adsorbed list has only modes with over 12% of their kinetic energy on the adsorbate, so it may lack the In–O stretching against the surface, in which mostly the slab's lighter atom moves. Modes against the surface are rough, and those under 100 cm⁻¹ aren't listed.", "free_per_cm": [392, 392, 344], "adsorbed_per_cm": [302, 275, 270, 268, 249, 210, 205, 173, 148, 136, 127, 123, 119, 114, 104], "change_of_zero_point_energy_on_adsorption_eV": 0.04}, "other_relaxed_structures": [{"binding": "2 of its Cl are each bonded to 1 Zn of the surface; its In is bonded to 2 O of the surface.", "closest_bonds": ["adsorbate Cl (which had bonds to 1 In) to surface Zn (which had bonds to 3 O), 2.31 Å", "adsorbate Cl (which had bonds to 1 In) to surface Zn (which had bonds to 3 O), 2.33 Å"], "energy_from_the_same_zero_eV": -3.27}], "structure": {"about": "In Å, from the slab's nearest atom, with z along the outward normal.", "cell_ang": [[12.903, 0.0, 0.0], [0.0, 10.392, 0.0], [0.0, 0.0, 30.0]], "adsorbate": ["In -1.38 0.56 1.56", "Cl -3.12 2.17 2.28", "Cl 0.34 2.20 2.27", "Cl -1.09 -1.77 2.31"], "nearest_atoms_of_the_slab": ["O 0.00 0.00 0.00", "O -2.87 -0.04 0.07", "Zn 0.19 3.29 0.16", "Zn -3.06 3.30 0.17", "Zn 0.09 -1.94 0.04", "Zn -1.45 0.67 -1.19", "O -1.44 2.56 -0.75", "Zn -3.01 -1.92 -0.18", "O -1.43 -2.68 -0.89", "O 1.75 2.56 -0.80", "O -4.63 2.55 -0.78", "Zn 1.76 0.61 -0.67", "Zn -4.63 0.61 -0.64", "O 0.16 5.16 0.12", "O -3.06 5.16 0.12"]}}, "orbital_levels_from_the_vacuum_eV": {"about": "A thin slab's edges differ from a thick crystal's, and may be those of either face. An empty level within 1.2 eV of the vacuum is left out.", "r²SCAN+rVV10": {"clean_slab_over_the_whole_zone": {"highest_filled": -5.9, "lowest_empty": -4.64}, "free_adsorbate": {"highest_filled": -8.33, "lowest_empty": -3.54}, "with_the_adsorbate_on_the_mesh": {"highest_filled": -6.09, "lowest_empty": -4.81, "shares_of_those_on_the_adsorbate": [0.0, 0.03]}}, "HSE06": {"clean_slab_over_the_whole_zone": {"highest_filled": -6.7, "lowest_empty": -4.16}, "free_adsorbate": {"highest_filled": -9.03, "lowest_empty": -3.3}, "with_the_adsorbate_on_the_mesh": {"highest_filled": -6.93, "lowest_empty": -4.38, "shares_of_those_on_the_adsorbate": [0.0, 0.03]}}}, "runs_below": "They are those on the slab with its adsorbate, and any that ran out of memory. The references' had like inputs, and are left out with their warnings. The first steps were stopped after six on purpose, which the DFT code can call a failure.", "run_times": ["relaxations with a learned potential, and not DFT (132 atoms): 24 s on one shared H100.", "search for poses with the learned potential PET-MAD-S 1.6.0 and D3 (132 atoms): 1,170 s on 16 vCPUs (AMD EPYC).", "r²SCAN+rVV10 first steps from several poses in the DFT code, 3 runs (132 atoms): 216 to 703 s each on 8 vCPUs (AMD EPYC, Intel Xeon).", "r²SCAN+rVV10 relaxation (132 atoms): 81 s on 8 vCPUs (AMD EPYC).", "r²SCAN+rVV10 forces at displaced structures, for vibrations, in the DFT code (132 atoms): 1,892 s on 8 vCPUs (AMD EPYC).", "r²SCAN+rVV10 single point, 2 runs (132 atoms): 182 to 234 s each on 8 vCPUs (AMD EPYC, Intel Xeon).", "rev-vdW-DF2 and RPBE single points (132 atoms): 35 s on 8 vCPUs (AMD EPYC).", "HSE06 single point (132 atoms): 801 s on 8 vCPUs (Intel Xeon).", "ωB97M-V single point (132 atoms): 1,047 s on 8 vCPUs (AMD EPYC)."]}